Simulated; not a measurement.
{"step": "Rh(PF3)3* → Rh(PF3)2* + PF3*", "face": "Rh(111)", "about": "Part of a network of reactions for the thermal atomic layer deposition of Rh on itself. The slab was cut from the crystal at rev-vdW-DF2's lattice (a = 3.811 Å), and is 6.6 Å thick, with its lowest 50% of atoms held. In rev-vdW-DF2's tests of this slab with Cl, CO and an adatom, a finer k-mesh than the energies' moved an energy of adsorption by up to 0.01 eV (0.6%), a wider cell (where the site was the same) by 0.04 eV (2.1%), and more held layers by 0.06 eV (3.0%), where the percentages are of those energies' mean size. The clean slab has no moment in rev-vdW-DF2, but r²SCAN+rVV10 has a magnetic state that is 3 meV an atom lower, which isn't used.", "method": "Plane-wave PAW DFT in our DFT code. rev-vdW-DF2 made the structures and vibrations, from starts that learned potentials proposed, and r²SCAN+rVV10, optB88-vdW and RPBE are single points on those structures. optB88-vdW is close kin to rev-vdW-DF2, so their agreement shows little, and RPBE has no dispersion, so it binds large fragments too weakly. A star marks what is adsorbed. Each fragment is alone in its cell on a clean face, where a film that grows is crowded and rough. Energies are electronic, with no zero-point energy unless they say so. The slab is Rh100, with its lowest 50 atoms held, in a cell of 1.57 nm² by 25 Å, with a dipole correction. Its k-mesh is 2×2 shifted for structures and 3×3 for energies, which are extrapolated from a Gaussian smearing of 0.2 eV. Each energy had a search for lower electronic states. rev-vdW-DF2's also tested for a magnet, and the other methods have spin only where it found one. Wavenumbers are with the slab held still, so by the reduced mass the stretch of a bond to one of its atoms is too low, by up to about half where that atom is much the lighter. Reactants and products are each at their lowest found, and apart, from runs that aren't among those timed here. Atoms count as bonded within 1.22 times the sum of their covalent radii plus 0.1 Å, and hollows of different stacking aren't told apart.", "search": "The learned potential PET-MAD began 18 scans and 40 guesses with the bonds half made, and refined the lowest, which it also tried at 24 other places. Another learned potential climbed from 32 copies of the lowest tops. A second search began from a low pose of Rh(PF3)3* that DFT had relaxed, and DFT also tried pulling that apart. DFT tried 2 of the lowest paths, and a lower one may exist. Moves between sites and conformers are taken to be faster than the step. One calculator jumped between all these structures, which is the likely cause of any warning on its trajectory's energy.", "known_errors": ["Against 15 barriers of small molecules on Ru, Rh, Ir and NiAl, derived from measurements (three are those of functionals that match molecular beams, one of them RPBE), the mean absolute error was 0.41 eV (46% of the mean size) in rev-vdW-DF2, 0.50 (55%) in r²SCAN+rVV10, 0.35 (39%) in optB88-vdW and 0.16 (18%) in RPBE. On average rev-vdW-DF2 put the 7 from the gas 0.56 eV (77%) too low, the 5 splittings on the surface 0.29 eV (31%) too low and the 3 recombinations 0.28 eV (22%) too high. In rev-vdW-DF2, 29 differences between them of over 0.2 eV (0.87 on average) were 58% off, and 86% had the right sign. So rev-vdW-DF2 missed our pass mark (0.2 eV and 25%, with differences under 50% off and 85% right in sign). RPBE met it. Trends between faces are barely tested. No measured case had a halogen, a precursor or a large ligand, or was on Mo or a silicide.", "In all 26 whole reactions that were checked against tabulated enthalpies (of metal halides, carbonyls and RuO₄), all four methods put the way from the gaseous precursor to the film too far uphill, by a mean 1.6 to 1.9 eV a molecule (47% to 57% of the mean size). Their spread doesn't show this error, and how it's shared among the steps is unknown.", "A random 162 steps were searched again on PET-MAD alone, about three times as hard and from another seed. In rev-vdW-DF2 its top was over 0.1 eV lower (about 14% of a typical barrier) in 24, and that much higher in 11. Only 10 of the lower ones were converged saddles that lead to the products, and those were at most 0.5 eV lower.", "As a test of the program alone, VASP made r²SCAN+rVV10 single points on the same structures for 1099 steps of smaller fragments without spin. Its barriers differed from our DFT code's by a mean 0.004 eV (0.6% of their mean size), and by at most 0.03."], "outcome": "On the lowest proposed path DFT found no saddle, and its start relaxed straight to the products. The top is no stationary point: DFT relaxed it with its reacting coordinates held where PET-MAD's path was highest, and with springs on any other bond within the adsorbate that was about to part.", "reaction_energy_eV": {"rev-vdW-DF2": -0.18, "r²SCAN+rVV10": -0.04, "optB88-vdW": -0.18, "RPBE": -0.56, "range": "0.52 eV, 217% of their mean size (0.14 eV without RPBE)", "signs": "agree"}, "in_rev-vdW-DF2": {"apart": {"Rh(PF3)3*": "Rh to 3 Rh; P to 1 Rh (×2)", "Rh(PF3)2*": "Rh to 3 Rh", "PF3*": "P to 1 Rh"}, "along_the_path": {"top": {"eV_against_the_top_on_the_structures_mesh": 0.0, "parting_Rh1–P7_Å": 2.75, "bonded": "Rh to 4 Rh; P to 1 Rh"}, "after": {"eV_against_the_top_on_the_structures_mesh": -0.17, "parting_Rh1–P7_Å": 3.43, "bonded": "Rh to 3 Rh; P to 1 Rh"}}, "at_the_top": {"bonds_to_the_slab_Å": {"Rh1–Rh(s)": [2.55, 2.55, 2.97, 3.04], "P7–Rh(s)": [2.18]}, "own_bonds_Å": {"Rh1–P3": 2.19, "F2–P3": 1.58, "P3–F4": 1.58, "P3–F5": 1.58, "Rh1–P7": 2.75, "F6–P7": 1.59, "P7–F8": 1.61, "P7–F9": 1.59, "Rh1–P11": 2.18, "F10–P11": 1.58, "P11–F12": 1.58, "P11–F13": 1.58}, "bader_charge_e": -0.06, "bader_charges_e": {"Rh1": -0.12, "F2": -0.8, "P3": 2.43, "F4": -0.79, "F5": -0.8, "F6": -0.8, "P7": 2.36, "F8": -0.8, "F9": -0.8, "F10": -0.8, "P11": 2.43, "F12": -0.8, "F13": -0.79}, "work_function_eV": {"clean": 5.42, "with_it": 5.72}, "d_band_centre_of_the_bonded_atoms_when_clean_eV": -1.77, "largest_move_of_a_slab_atom_Å": 0.3, "wavenumbers_cm-1": "52i 16 29 33 35 39 53 66 69 71 79 127 162 175 179 191 191 195 216 265 280 302 341 348 349 361 384 480 488 496 698 778 786 800 807 813 820 821 855", "structure_Å": "Rh1 0.00 0.00 2.10; F2 -2.17 -2.06 3.32; P3 -1.66 -0.56 3.41; F4 -1.49 -0.49 4.97; F5 -3.06 0.15 3.30; F6 1.22 2.50 3.44; P7 -0.01 2.73 2.47; F8 -0.02 4.32 2.72; F9 -1.24 2.49 3.45; F10 2.20 -2.05 3.28; P11 1.67 -0.56 3.39; F12 3.07 0.17 3.29; F13 1.52 -0.51 4.96; Rh(s) 0.00 -2.15 0.05; Rh(s) -1.42 0.14 -0.02; Rh(s) 1.41 0.14 -0.02; Rh(s) 0.00 2.45 0.30"}}, "notes": ["Whatever has over nine atoms other than H is in a wider cell than the rest. Each energy is taken against its own cell's clean slab.", "In optB88-vdW, RPBE the top lies below the reactants or the products, so the barrier is only the rise to the higher of those."], "doubts": ["Some of these results are doubtful; see the notes after them."], "notes_on_the_results": {"doubts": ["Rh(PF3)3* is 0.13 eV higher in rev-vdW-DF2 in the lowest pose found with no bond past the usual limit."]}, "run_times": ["a search for a fragment's poses with the learned potential PET-MAD (113 atoms): 946 s on 16 vCPUs (AMD EPYC).", "a search for a step's saddles with the learned potential PET-MAD, 2 runs (113 atoms): 1,489 to 1,741 s each on 16 vCPUs (AMD EPYC).", "rev-vdW-DF2 search for a saddle and its ends in our DFT code, with the learned potential PET-MAD choosing the steps, 3 runs (113 atoms): 1,887 to 3,757 s each on 16 vCPUs (AMD EPYC, Intel Xeon).", "rev-vdW-DF2 relaxation of a slab in our DFT code (100 atoms): 59 s on 16 vCPUs (AMD EPYC).", "rev-vdW-DF2 single point on a slab in our DFT code, with a search for lower electronic states, 3 runs (100 to 113 atoms): 37 to 1,257 s each on 16 vCPUs (AMD EPYC).", "r²SCAN+rVV10 single point on a slab in our DFT code, with a search for lower electronic states, 2 runs (100 to 113 atoms): 352 to 526 s each on 16 vCPUs (AMD EPYC).", "optB88-vdW single point on a slab in our DFT code, with a search for lower electronic states, 2 runs (100 to 113 atoms): 75 to 164 s each on 16 vCPUs (AMD EPYC).", "RPBE single point on a slab in our DFT code, with a search for lower electronic states, 2 runs (100 to 113 atoms): 57 to 133 s each on 16 vCPUs (AMD EPYC).", "searches for saddles and their ends with a learned potential, and not DFT (113 atoms): 25 s on one shared H100.", "rev-vdW-DF2 force constants of an adsorbate by finite differences in our DFT code, 3 runs (113 atoms): 1,344 to 1,598 s each on 16 vCPUs (AMD EPYC)."]}